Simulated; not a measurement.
{"material": "amorphous SiO₂/largely crystalline HfO₂ with an oxide layer of 75% Ta and 25% Mo", "family": "dipole layers between amorphous silica and largely crystalline hafnia", "design": {"dopant": "Mo", "codopant": "Ta", "share": 75}, "added_cations_1e14_per_cm2": {"Mo": 1.81, "Ta": 5.44}, "method": "Learned potentials made this structure. NEP89 quenched the two films, and PET-MAD relaxed them, and then, with every mass set to 25 u, melted the middle of the stack at 5000 K, held it at 3200 K for 4.5 ps, cooled it to 1400 K in 9 ps and then to 100 K, and relaxed it. r²SCAN at 500 eV (PAW, Γ point, dipole correction) then relaxed it for up to 12 steps, towards 0.12 eV/Å. Atoms tagged 0 stayed where the potentials put them, and those tagged 2 moved as one body. The undoped stacks' and crystalline oxides' values were calculated beforehand in the DFT code, with the same PAW files. A threshold shift is the vacuum step of a blank, which is the same stack with a layer of HfO₂, less this stack's.", "check_against_measurements": "This method missed its check: for six elements, differences between mean shifts were 0.32 V off, where 0.25 was allowed and predicting no change gives 0.44. That supports a large change's direction, and not its size. The other quantities are unchecked. No measured shift was compared for Mo.", "limits": "There is no silicon channel, gate metal or fixed charge, and the layer was put at the interface by hand. The potentials have no explicit long-range electrostatics. PET-MAD's energies favour large dipoles more than r²SCAN's do, so it probably exaggerates differences between layers. The slab's free faces can set its gap. The melt's height is fixed by an assumed volume for each oxide, which the added thickness mostly repeats.", "note": "This is one small glass. Its step scatters from glass to glass by 0.6 to 1.2 V, depending on the layer, so only the mean of many is a prediction. A state's shares are as the DFT code divides it among the atoms, and another division would give other shares.", "zero_of_the_shifts": "The blank only adds HfO₂ to HfO₂, which should shift nothing, yet its vacuum step lies 0.26 ± 0.05 V from that of the stack with no layer, for an unknown cause. So the zero of these shifts is unsure by about that much, and those from the blank were mostly more negative than the measured ones.", "threshold_shift_of_all_cells_V": {"mean": -0.332, "standard_error": 0.071, "cells": 123, "mean_from_the_stack_with_no_layer": -0.061}, "r2SCAN": {"vacuum_step_hafnia_less_silica_eV": -1.313, "slab_gap_eV": 3.437, "highest_filled_state_shares": {"Si": 0.0, "O": 0.96, "Hf": 0.02, "Mo": 0.01, "Ta": 0.01}, "lowest_empty_state_shares": {"Si": 0.01, "O": 0.4, "Hf": 0.03, "Mo": 0.55, "Ta": 0.01}, "threshold_shift_V": -0.06, "largest_force_left_eV_per_angstrom": 0.107, "dopants": {"Mo": {"effective_coordination_number": 3.92, "oxygen_bond_angstrom": 1.777, "share_of_its_oxygens_on_Si": 0.12, "share_of_its_oxygens_on_Hf": 0.5}, "Ta": {"effective_coordination_number": 4.63, "oxygen_bond_angstrom": 1.913, "share_of_its_oxygens_on_Si": 0.27, "share_of_its_oxygens_on_Hf": 0.58}}, "Si_O_Si_bridges": 44, "oxygens_on_one_Si": 8, "O_O_bonds": 0}, "structure_from_the_learned_potentials": {"cell_angstrom": [10.5, 10.5, 30.0], "elements": "Si Si Si O Si O Si O O O O Si Si Si Si O O Si O Si Si O O Si O Si O O Si O O Si O Si O Si Si O Si Si Si O O O O O O O O Si O O O O Si O O O O O O O O O O O O O O O O O O Hf Hf O O O O O O O O O Hf O O O O O O O O Hf O O O Hf O Hf O O Hf O Hf Hf Hf O O O Hf O O Hf Hf O O Hf O O Hf Hf O O O Hf Hf O O Hf Hf O Hf O O O O Hf Hf O O Hf O O O O Mo O O O Ta O O Mo O O Ta O O O O O O O O Ta O Ta O Ta O Ta O", "tags": "10111100011101110101110110100110100001000111000001010100100100000101011121111211211122212221211122121122112222222211222211212111121121211212122111111111111111111111111111111", "positions_angstrom": [[2.935, 6.884, 11.49], [4.583, 10.281, 6.211], [5.597, 6.048, 11.131], [1.678, 0.276, 11.841], [8.738, 9.329, 13.329], [8.246, 3.83, 10.189], [7.96, 3.932, 8.597], [3.571, 0.845, 5.454], [2.392, 4.998, 7.716], [5.766, 1.229, 14.274], [5.913, 6.823, 9.757], [8.456, 6.463, 12.183], [2.43, 1.911, 5.97], [3.163, 0.768, 11.404], [5.02, 2.91, 10.6], [3.032, 0.52, 9.822], [4.439, 0.126, 7.814], [2.907, 5.841, 14.156], [9.932, 1.533, 7.47], [8.889, 3.762, 13.631], [8.052, 2.391, 10.967], [4.52, 7.033, 11.85], [4.771, 2.489, 8.992], [0.885, 9.362, 11.591], [5.093, 4.513, 10.844], [3.667, 1.329, 8.616], [2.997, 6.437, 9.926], [2.744, 3.464, 5.542], [8.448, 7.494, 6.768], [8.437, 7.734, 13.192], [4.979, 10.288, 19.056], [3.612, 7.319, 6.498], [2.515, 5.74, 12.579], [7.721, 10.218, 6.03], [0.664, 5.128, 5.85], [2.115, 6.365, 8.547], [6.062, 6.389, 8.237], [8.696, 2.616, 12.444], [2.249, 4.91, 6.091], [8.604, 1.15, 8.323], [9.87, 1.815, 5.866], [2.419, 4.505, 14.884], [0.177, 8.94, 10.157], [9.073, 6.924, 10.725], [9.361, 3.34, 5.529], [0.924, 1.578, 5.401], [7.606, 2.42, 8.139], [9.434, 7.773, 8.046], [8.337, 8.736, 5.728], [10.036, 7.544, 9.546], [4.711, 6.505, 7.377], [3.762, 2.304, 11.482], [7.852, 10.403, 7.642], [6.414, 2.179, 11.086], [9.651, 4.77, 6.272], [9.295, 4.494, 7.845], [0.647, 6.421, 9.215], [6.132, 10.405, 5.685], [3.072, 6.178, 5.442], [9.195, 5.193, 12.88], [4.128, 8.732, 5.912], [7.008, 7.414, 7.462], [8.808, 6.131, 5.938], [6.715, 4.896, 8.227], [2.352, 7.602, 7.508], [7.563, 10.126, 12.506], [8.712, 0.802, 5.286], [2.012, 8.182, 11.783], [2.51, 1.845, 7.598], [8.736, 1.211, 9.992], [6.917, 5.994, 12.026], [2.138, 7.186, 14.686], [8.634, 1.628, 24.64], [3.305, 7.055, 20.605], [8.466, 10.421, 20.541], [10.117, 10.336, 19.404], [9.805, 8.422, 20.998], [8.604, 3.379, 22.686], [9.656, 8.827, 17.355], [1.695, 3.914, 19.925], [0.95, 8.614, 24.714], [4.545, 8.626, 21.132], [7.029, 5.195, 20.794], [8.697, 4.87, 17.107], [4.759, 5.116, 23.17], [8.638, 8.62, 24.65], [8.601, 10.368, 22.694], [1.591, 7.894, 17.47], [5.878, 3.37, 22.874], [3.388, 1.621, 24.652], [8.607, 6.878, 22.684], [4.597, 1.58, 21.119], [0.634, 6.873, 22.884], [0.39, 5.038, 19.009], [4.795, 6.86, 19.257], [9.654, 5.142, 20.92], [3.39, 8.612, 24.64], [7.348, 6.87, 24.266], [9.735, 1.686, 21.055], [10.014, 5.124, 23.171], [7.435, 10.483, 18.323], [4.73, 7.902, 17.028], [7.343, 3.374, 24.266], [3.355, 6.85, 22.692], [8.373, 6.864, 20.531], [3.586, 10.384, 20.544], [10.014, 8.619, 23.183], [3.349, 10.373, 22.695], [3.35, 3.361, 22.686], [3.388, 5.107, 24.646], [10.015, 1.622, 23.178], [0.948, 1.622, 24.708], [0.945, 5.122, 24.704], [7.346, 10.372, 24.274], [6.022, 8.572, 18.588], [2.195, 1.398, 20.258], [0.626, 3.372, 22.887], [2.099, 10.368, 24.283], [6.199, 8.617, 24.698], [0.628, 10.369, 22.9], [8.428, 3.337, 20.523], [3.329, 3.164, 20.616], [6.193, 5.121, 24.695], [4.274, 1.628, 17.35], [8.635, 5.128, 24.637], [8.52, 6.94, 17.034], [6.045, 1.725, 18.583], [6.97, 2.171, 16.837], [9.79, 3.267, 19.043], [2.098, 6.864, 24.277], [0.549, 8.488, 19.208], [2.198, 8.913, 20.263], [4.758, 1.621, 23.176], [1.556, 6.571, 19.784], [6.196, 1.627, 24.699], [7.261, 1.56, 20.343], [7.18, 6.646, 18.713], [4.766, 8.616, 23.173], [0.568, 1.634, 19.019], [5.874, 10.371, 22.889], [7.146, 3.642, 18.872], [2.098, 3.368, 24.275], [5.88, 6.866, 22.875], [4.276, 5.122, 20.96], [4.752, 3.386, 19.214], [10.152, 3.424, 14.635], [2.838, 0.857, 16.626], [9.749, 1.143, 17.126], [2.109, 1.886, 15.257], [0.84, 4.992, 17.036], [5.589, 7.338, 15.536], [4.443, 6.149, 14.578], [9.94, 7.056, 15.53], [0.952, 7.987, 15.819], [5.709, 8.774, 14.333], [10.21, 9.485, 12.688], [5.756, 5.102, 19.313], [7.592, 3.812, 14.613], [3.464, 10.038, 15.762], [7.313, 8.689, 20.292], [5.664, 4.895, 17.279], [7.115, 6.234, 15.649], [9.687, 6.83, 18.864], [8.584, 9.915, 14.855], [1.824, 0.103, 17.961], [5.804, 10.33, 13.266], [0.799, 9.588, 15.305], [7.177, 4.036, 16.494], [1.517, 2.598, 17.504], [8.633, 10.296, 16.768], [4.296, 10.351, 12.103], [1.128, 3.526, 15.85], [7.14, 8.499, 16.809]]}, "structure_after_r2SCAN": {"cell_angstrom": [10.5, 10.5, 30.0], "elements": "Si Si Si O Si O Si O O O O Si Si Si Si O O Si O Si Si O O Si O Si O O Si O O Si O Si O Si Si O Si Si Si O O O O O O O O Si O O O O Si O O O O O O O O O O O O O O O O O O Hf Hf O O O O O O O O O Hf O O O O O O O O Hf O O O Hf O Hf O O Hf O Hf Hf Hf O O O Hf O O Hf Hf O O Hf O O Hf Hf O O O Hf Hf O O Hf Hf O Hf O O O O Hf Hf O O Hf O O O O Mo O O O Ta O O Mo O O Ta O O O O O O O O Ta O Ta O Ta O Ta O", "tags": "10111100011101110101110110100110100001000111000001010100100100000101011121111211211122212221211122121122112222222211222211212111121121211212122111111111111111111111111111111", "positions_angstrom": [[2.934, 6.743, 11.476], [4.583, 10.281, 6.211], [5.605, 5.965, 11.131], [1.759, 0.091, 11.856], [8.745, 9.056, 13.184], [8.265, 3.773, 10.182], [7.96, 3.932, 8.597], [3.571, 0.845, 5.454], [2.392, 4.998, 7.716], [5.762, 0.714, 14.166], [5.914, 6.78, 9.772], [8.518, 6.211, 12.118], [2.43, 1.911, 5.97], [3.212, 0.628, 11.374], [5.037, 2.831, 10.613], [2.972, 0.536, 9.793], [4.439, 0.126, 7.814], [3.044, 5.312, 13.92], [9.932, 1.533, 7.47], [8.996, 3.421, 13.506], [8.066, 2.294, 10.888], [4.51, 6.936, 11.852], [4.771, 2.489, 8.992], [0.921, 9.214, 11.595], [5.091, 4.435, 10.859], [3.667, 1.329, 8.616], [3.019, 6.451, 9.887], [2.744, 3.464, 5.542], [8.448, 7.494, 6.768], [8.667, 7.436, 13.165], [4.979, 9.6, 18.763], [3.612, 7.319, 6.498], [2.56, 5.426, 12.37], [7.721, 10.218, 6.03], [0.664, 5.128, 5.85], [2.115, 6.365, 8.547], [6.062, 6.389, 8.237], [8.805, 2.329, 12.311], [2.249, 4.91, 6.091], [8.604, 1.15, 8.323], [9.87, 1.815, 5.866], [2.625, 3.902, 14.546], [0.24, 8.803, 10.146], [9.083, 6.742, 10.662], [9.361, 3.34, 5.529], [0.924, 1.578, 5.401], [7.606, 2.42, 8.139], [9.434, 7.773, 8.046], [8.337, 8.736, 5.728], [10.039, 7.451, 9.526], [4.711, 6.505, 7.377], [3.84, 2.149, 11.526], [7.852, 10.403, 7.642], [6.446, 2.112, 11.034], [9.651, 4.77, 6.272], [9.295, 4.494, 7.845], [0.64, 6.333, 9.174], [6.132, 10.405, 5.685], [3.072, 6.178, 5.442], [9.185, 4.886, 12.788], [4.128, 8.732, 5.912], [7.008, 7.414, 7.462], [8.808, 6.131, 5.938], [6.715, 4.896, 8.227], [2.352, 7.602, 7.508], [7.517, 9.699, 12.32], [8.712, 0.802, 5.286], [1.954, 7.965, 11.879], [2.51, 1.845, 7.598], [8.754, 1.122, 9.951], [6.934, 5.902, 12.017], [2.28, 6.556, 14.641], [8.539, 0.909, 24.337], [3.222, 6.332, 20.309], [8.444, 9.749, 20.224], [10.159, 9.681, 19.14], [9.721, 7.742, 20.724], [8.509, 2.66, 22.382], [9.641, 8.215, 17.064], [1.608, 3.084, 19.495], [0.855, 7.895, 24.41], [4.497, 7.906, 20.807], [6.94, 4.478, 20.516], [8.795, 4.275, 16.978], [4.664, 4.397, 22.867], [8.543, 7.901, 24.346], [8.506, 9.648, 22.39], [1.59, 7.296, 17.302], [5.784, 2.65, 22.57], [3.294, 0.902, 24.349], [8.512, 6.159, 22.381], [4.52, 0.862, 20.816], [0.539, 6.153, 22.581], [0.303, 4.338, 18.665], [4.708, 6.12, 18.947], [9.579, 4.428, 20.61], [3.295, 7.892, 24.337], [7.253, 6.15, 23.963], [9.66, 0.984, 20.781], [9.919, 4.405, 22.868], [7.508, 9.862, 18.19], [4.703, 7.22, 16.742], [7.248, 2.655, 23.963], [3.26, 6.131, 22.389], [8.296, 6.16, 20.247], [3.53, 9.667, 20.217], [9.919, 7.9, 22.88], [3.254, 9.654, 22.392], [3.255, 2.641, 22.383], [3.293, 4.388, 24.343], [9.92, 0.903, 22.875], [0.852, 0.903, 24.405], [0.85, 4.403, 24.401], [7.251, 9.652, 23.971], [5.933, 7.825, 18.363], [2.142, 0.674, 20.034], [0.532, 2.653, 22.584], [2.004, 9.648, 23.98], [6.104, 7.898, 24.394], [0.533, 9.65, 22.597], [8.401, 2.618, 20.239], [3.26, 2.444, 20.316], [6.098, 4.401, 24.392], [4.411, 0.939, 16.978], [8.54, 4.409, 24.334], [8.522, 6.35, 16.79], [6.055, 1.003, 18.312], [7.16, 1.421, 16.625], [9.743, 2.537, 18.736], [2.003, 6.144, 23.974], [0.478, 7.809, 18.985], [2.143, 8.173, 20.016], [4.663, 0.902, 22.873], [1.482, 5.803, 19.533], [6.101, 0.908, 24.396], [7.19, 0.898, 20.124], [7.123, 5.947, 18.453], [4.671, 7.896, 22.87], [0.636, 1.011, 18.685], [5.778, 9.652, 22.586], [7.141, 2.955, 18.571], [2.003, 2.649, 23.972], [5.785, 6.147, 22.572], [4.189, 4.398, 20.653], [4.734, 2.652, 18.952], [10.323, 3.034, 14.383], [2.919, 0.229, 16.296], [9.903, 0.508, 16.892], [2.252, 1.287, 14.891], [1.025, 4.328, 16.782], [5.67, 6.779, 15.28], [4.604, 5.577, 14.236], [10.019, 6.322, 15.369], [0.975, 7.338, 15.64], [5.784, 8.253, 14.13], [10.18, 9.431, 12.588], [5.69, 4.384, 19.036], [7.741, 3.261, 14.513], [3.463, 9.405, 15.377], [7.267, 7.984, 20.015], [5.688, 4.149, 17.006], [7.158, 5.621, 15.463], [9.642, 6.186, 18.611], [8.509, 9.583, 14.704], [2.009, -0.522, 17.698], [5.774, 9.854, 13.115], [0.791, 8.906, 15.035], [7.292, 3.348, 16.385], [1.646, 1.893, 17.141], [8.646, 9.78, 16.597], [4.339, 10.093, 11.889], [1.334, 2.94, 15.521], [7.114, 7.905, 16.626]]}, "run_times": ["melt and quench of 2 cells with the learned potential PET-MAD, 64 runs (173 atoms): 2,261 to 5,002 s each on 4 vCPUs (AMD EPYC, Intel Xeon).", "r²SCAN relaxation, 128 runs (173 atoms): 143 to 1,154 s each on 16 vCPUs (AMD EPYC, Intel Xeon).", "HSE06 single point, 4 runs (173 atoms): 465 to 1,065 s each on 16 vCPUs (AMD EPYC, Intel Xeon)."]}